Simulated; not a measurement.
{"formula": "Ba2CrUS6", "space_group": "C2/m", "property": "altermagnetism and spin splitting", "method": {"name": "r²SCAN", "program": "dft", "known_error": "Its classing of a given order agreed with a second analysis for all 137 antiferromagnets in our tests, so it is as sure as the calculated order and structure."}, "notes": ["In the calculated order, spins are parallel out to 4.92 Å, and opposed in all of the Cr–U pairs at 4.96 Å and in none of the Cr–Cr pairs at 6.96 Å. The real crystal's pattern can be another.", "The values leave out spin–orbit coupling.", "The remaining notes are on the crystal's structure and ground state.", "A partly filled 5f shell has several states in r²SCAN, and a calculation can end in one that is up to 0.1 eV per atom above the lowest, with another gap and another ranking of the magnetic orders.", "The moments on uranium are the spins alone, without the orbital moment, which opposes the spin and is usually as large or larger. The real moments on uranium, and their order, may be quite different, or they may vanish.", "r²SCAN puts the filled 5f levels of uranium too high and the empty ones too low, so the real gap may be much wider than r²SCAN's.", "r²SCAN can choose the wrong magnetic order, or give one to a crystal that really has none."], "structure": {"cell": {"a": 12.103, "b": 6.956, "c": 7.084, "beta": 125.58}, "sites": [["Ba", "4i", 0.2522, 0, 0.7552], ["Cr", "2a", 0, 0, 0], ["U", "2d", 0, 0.5, 0.5], ["S", "4i", 0.2406, 0, 0.2958], ["S", "8j", 0.0289, 0.2412, 0.7881]], "relaxed_in": "r²SCAN", "starting_structure": "a calculated one from the Alexandria database"}, "values": {"is_altermagnet": false, "largest_spin_moment_within_a_sphere_μB": 2.67}, "ground_state": {"method": "r²SCAN", "program": "dft", "energy_above_hull_meV_per_atom": 0, "magnetic_order": "antiferromagnetic"}, "notes_on_the_results": {"notes": ["It isn't an altermagnet, since a translation takes one spin's atoms to the other's, which makes the two spins' bands the same at every k-point. None of the orders that were searched is one."]}}